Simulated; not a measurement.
{"formula": "MgAg3ZnGa", "space_group": "P2_1/m", "property": "relaxed structure and formation energy", "method": {"name": "r²SCAN", "program": "dft", "known_error": "On alloys and other crystals with few anions or none in our tests, it missed measured formation enthalpies by 0.05 eV per atom and volumes by 1.5% on average. Its competing phases and elements may have used any of our builds. Put on one zero, their energies agreed within 0.13 meV per atom in nine of ten, but about one magnetic run in fifty ended in another state."}, "notes": ["A learned potential took the relaxation's first steps, and DFT finished it. No distortion of lower symmetry was looked for, except any that an order of spins or orbitals brings, so the crystal may be unstable against one.", "The hull is built from a list of measured and predicted phases of these elements, in the same method. Most of those were relaxed by a learned potential and then loosely by DFT, which in a few left the potential's cell as it was.", "In our tests the cohesive energies of 22 transition metals missed by 0.4 eV per atom on average, and a compound carries its elements' errors in proportion.", "The states at the Fermi level are averaged over about 0.1 eV.", "A label such as Ag1 counts that element's sites, in the structure's order.", "The formation energy is relative to hcp Mg, fcc Ag, hcp Zn and α-Ga.", "Our list of phases has no other structure of this formula, so none was compared."], "values": {"formation_energy_eV_per_atom": -0.05, "energy_above_hull_meV_per_atom": 52, "cohesive_energy_eV_per_atom": 2.49, "band_gap_eV": 0.0, "states_at_fermi_level_per_eV_per_atom": 0.25, "unenhanced_sommerfeld_coefficient_mJ_per_K2_per_mol_of_atoms": 0.58, "density_g_per_cm3": 7.86, "volume_Å3_per_atom": 17.01, "magnetic_order": "none", "dimensions_of_bonding": 3, "is_polar": false, "nearest_neighbours_Å": {"Ag–Ga": 2.69, "Ag–Zn": 2.71, "Mg–Ag": 2.82}, "neighbours": {"Mg": "7 Ag at 2.82 to 2.97 Å, 4 Mg (2 at 2.96 and 2 at 3.44 Å) and 2 Ga at 2.99 Å", "Ag1": "3 Zn (1 at 2.71 and 2 at 2.82 Å), 7 Ag (2 at 2.87, 3 at 2.90 and 2 at 2.96 Å) and 2 Mg at 2.91 Å [anticuboctahedron]", "Ag2": "3 Ga (1 at 2.69 and 2 at 2.75 Å), 1 Zn at 2.78 Å, 3 Mg (1 at 2.82 and 2 at 2.89 Å) and 4 Ag (2 at 2.87 and 2 at 2.96 Å)", "Ag3": "1 Ga at 2.71 Å, 2 Zn at 2.86 Å, 7 Ag (3 at 2.90, 2 at 2.93 and 2 at 2.96 Å) and 2 Mg at 2.97 Å [anticuboctahedron]", "Zn": "6 Ag at 2.71 to 2.86 Å, 4 Zn (2 at 2.77 and 2 at 2.96 Å) and 2 Ga at 2.83 Å [cuboctahedron]", "Ga": "4 Ag (1 at 2.69, 1 at 2.71 and 2 at 2.75 Å), 2 Zn at 2.83 Å, 4 Ga (2 at 2.96 and 2 at 3.01 Å) and 2 Mg at 2.99 Å [anticuboctahedron]"}, "lowest_mixture_of_other_formulas": [{"formula": "MgAg3", "space_group": "Cmcm", "share_of_atoms": 0.421, "formation_energy_eV_per_atom": -0.13, "structure_is_by_analogy": true}, {"formula": "Ag6Zn7", "space_group": "R-3m", "share_of_atoms": 0.285, "formation_energy_eV_per_atom": -0.052, "structure_is_from": "Alexandria"}, {"formula": "Mg2Ga5", "space_group": "I4/mmm", "share_of_atoms": 0.215, "formation_energy_eV_per_atom": -0.137, "structure_is_from": "the Materials Project"}, {"formula": "Ag4ZnGa", "space_group": "Pnma", "share_of_atoms": 0.079, "formation_energy_eV_per_atom": -0.036, "structure_is_from": "Alexandria"}], "energy_above_that_mixture_meV_per_atom": 52}, "structure": {"cell": {"a": 7.702, "b": 2.964, "c": 9.25, "beta": 104.79}, "sites": [["Mg", "2e", 0.0684, 0.25, 0.356], ["Ag", "2e", 0.2136, 0.25, 0.8519], ["Ag", "2e", 0.7161, 0.25, 0.3928], ["Ag", "2e", 0.855, 0.25, 0.8987], ["Zn", "2e", 0.4668, 0.25, 0.1166], ["Ga", "2e", 0.5926, 0.25, 0.6398]], "relaxed_in": "r²SCAN", "before_relaxation": {"source": "a calculated one from the Alexandria database", "space_group": "P2_1/m", "cell": {"a": 7.728, "b": 3.033, "c": 9.373, "beta": 105.4}, "sites": [["Mg", "2e", 0.071, 0.25, 0.3498], ["Ag", "2e", 0.214, 0.25, 0.8492], ["Ag", "2e", 0.7227, 0.25, 0.398], ["Ag", "2e", 0.8533, 0.25, 0.9017], ["Zn", "2e", 0.4671, 0.25, 0.1164], ["Ga", "2e", 0.5883, 0.25, 0.643]]}}, "notes_on_the_results": {"notes": ["No lower state came from starting with parallel spins."]}, "run_times": {"relaxation_and_ground_state": ["The learned potential PET-MAD, first guess at the structure, which DFT may not use (12 atoms): 14 s on 4 vCPUs (Intel Xeon).", "r²SCAN single point, 2 runs (12 atoms): 20 s (160 k-points, light settings) and 33 s (48 k-points, spin-polarised) on 4 vCPUs (Intel Xeon).", "r²SCAN single point, 3 runs (12 atoms): from 8 s (160 k-points, spin-polarised, light settings) to 12 s (440 k-points) on 16 vCPUs (AMD EPYC), summing to 28 s.", "r²SCAN relaxation, 2 runs (12 atoms): 13 s (200 k-points, 7 steps) and 23 s (440 k-points, 5 steps) on 16 vCPUs (AMD EPYC).", "r²SCAN single point with band energies (12 atoms, 220 k-points, bands at 300 k-points): 12 s on 16 vCPUs (AMD EPYC).", "Together these used 25 vCPU-minutes."]}}